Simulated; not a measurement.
{"formula": "Na2ZnTiO4", "space_group": "I-4", "property": "band gap", "method": {"name": "HSE06, without phonons or spin–orbit coupling, but for the values that name the coupling", "program": "dft"}, "notes": ["Coordinates of k are in the reciprocal axes of the conventional cell."], "values": {"band_gap_eV": 5.16, "gap_type": "indirect", "valence_top_at": "zone-boundary point k = (0.5, 0.5, 0)", "conduction_bottom_at": "Γ", "least_direct_gap_eV": 5.78, "least_direct_gap_at": "Γ", "band_gap_with_spin_orbit_eV": 5.16}, "structure": {"cell": {"a": 5.1, "c": 8.365}, "sites": [["Na", "2a", 0, 0, 0], ["Na", "2c", 0, 0.5, 0.25], ["Zn", "2b", 0, 0, 0.5], ["Ti", "2d", 0, 0.5, 0.75], ["O", "8g", 0.1811, 0.2638, 0.6293]], "relaxed_in": "r²SCAN", "starting_structure": "a calculated one from the Alexandria database"}, "ground_state": {"method": "r²SCAN", "program": "dft", "energy_above_hull_meV_per_atom": 30, "band_gap_eV": 4.03, "magnetic_order": "none"}, "notes_on_the_results": {"notes": ["Spin–orbit coupling doesn't change the gap in r²SCAN on this structure, and so is taken not to change HSE06's."], "on_the_method": {"known_error": "In our tests on 35 oxides of early transition metals to which it gave over 4 eV, HSE06's gap was always wider than the measured one, mostly an edge of absorption, by 1.0 eV on average."}}, "run_times": {"this_property": ["HSE06 single point (8 atoms, 4×4×4 k-mesh): 9 s on 16 vCPUs (Intel Xeon).", "r²SCAN+SOC single point with band energies (8 atoms, 5×5×5 k-mesh, with a search for the band edges over many further k-points): 9 s on 16 vCPUs (Intel Xeon).", "Together these used 4.8 vCPU-minutes.", "Of these, the runs added for a study of the band edges with spin–orbit coupling (methods run: r²SCAN+SOC) used 2.4 vCPU-minutes.", "A calculation may also rest on runs that weren't added for it."]}}